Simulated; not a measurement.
{"material": "amorphous Al₅₉Ge₄₁ oxide", "nominal_atomic_percent": {"Al": 21.81, "Ge": 15.16, "O": 63.03}, "how_its_cells_were_made": "The learned potential PET-MAD-S 1.6 cooled 6 melts of about 100 atoms (starting temperature 3200 to 3600 K) at 71 to 79 K/ps, with its pressure corrected to DFT's, to 45% of their starting temperature, and then to 300 K in a few ps. VASP, in r²SCAN+rVV10 without spin, then relaxed each glass's atoms and volume at 0 K. Springs kept the hot anions from pairing. So fast a quench leaves more disorder than a real glass has, and the composition may really crystallise or unmix.", "cell": "Number 5 of 6. One cell's values scatter about the glass's.", "atoms_in_the_cell": {"Al": 22, "Ge": 15, "O": 63}, "structure": {"method": "A learned potential's quench, last relaxed in r²SCAN+rVV10 by our DFT code.", "cubic_cell_side_angstrom": 10.453, "positions_angstrom": {"Al": [[2.28, 9.67, 8.45], [9.8, 6.76, 3.27], [0.76, 2.23, 3.41], [0.12, 3.2, 6.42], [0.65, 9.64, 3.1], [8.03, 4.13, 10.11], [7.47, 9.95, 10.35], [7.43, 3.78, 6.08], [0.14, 9.19, 0.13], [8.49, 1.89, 4.42], [6.98, 9.18, 7.55], [3.61, 0.54, 3.49], [6.08, 2.19, 1.0], [3.84, 7.25, 10.03], [4.8, 3.04, 8.16], [4.4, 0.64, 6.8], [9.1, 1.12, 1.47], [2.73, 4.3, 0.02], [5.45, 5.64, 6.17], [3.84, 7.91, 4.18], [4.28, 7.9, 7.13], [3.32, 2.64, 5.31]], "Ge": [[6.67, 6.72, 9.03], [5.25, 8.8, 1.81], [7.74, 4.04, 2.6], [0.26, 4.62, 1.3], [2.51, 4.95, 7.33], [4.6, 3.92, 2.91], [3.59, 1.14, 0.07], [8.93, 6.1, 5.88], [0.68, 1.82, 9.52], [2.11, 7.22, 1.67], [6.73, 6.62, 3.69], [7.47, 1.61, 7.92], [1.73, 9.4, 5.74], [8.73, 9.28, 4.73], [0.21, 7.29, 8.05]], "O": [[3.53, 0.53, 1.67], [9.02, 4.62, 1.03], [7.94, 7.62, 4.7], [10.22, 2.31, 4.91], [0.48, 6.32, 1.94], [8.1, 9.58, 6.32], [8.75, 2.5, 2.63], [2.26, 2.3, 10.25], [7.21, 5.54, 5.57], [7.74, 2.96, 8.9], [0.32, 2.29, 7.9], [6.49, 7.64, 2.26], [2.26, 9.72, 3.96], [9.7, 8.51, 3.18], [4.9, 2.32, 10.1], [3.76, 8.16, 1.07], [7.42, 3.34, 4.35], [4.67, 9.33, 3.4], [9.86, 2.06, 0.16], [1.81, 3.85, 6.12], [2.41, 1.95, 3.92], [3.62, 0.12, 9.16], [0.97, 10.41, 9.52], [7.89, 5.57, 9.17], [1.05, 8.69, 7.36], [5.83, 9.67, 0.48], [7.26, 8.36, 9.16], [9.11, 7.13, 7.28], [8.32, 5.73, 3.11], [8.22, 0.24, 3.85], [5.87, 4.1, 7.06], [10.32, 6.31, 4.87], [4.19, 4.03, 4.61], [9.1, 9.84, 0.67], [2.77, 6.94, 3.23], [0.1, 7.72, 9.7], [3.79, 6.0, 6.76], [3.56, 4.23, 1.56], [1.23, 8.81, 1.51], [5.95, 7.04, 7.37], [7.4, 1.09, 0.8], [1.09, 5.8, 7.82], [0.98, 4.35, 10.24], [2.58, 0.03, 6.85], [7.99, 2.05, 6.32], [4.37, 1.05, 5.05], [0.2, 0.79, 2.49], [3.62, 2.36, 7.05], [6.86, 3.75, 0.97], [5.3, 2.33, 2.57], [5.23, 6.87, 4.73], [0.12, 9.72, 5.04], [0.81, 3.77, 2.66], [2.55, 6.24, 0.22], [3.29, 8.09, 8.6], [3.13, 8.21, 5.75], [6.05, 5.03, 2.94], [5.73, 1.53, 7.72], [5.24, 9.46, 7.07], [3.44, 4.3, 8.77], [9.18, 4.37, 6.47], [5.29, 6.35, 9.96], [7.74, 0.08, 8.65]]}}, "density": {"method": "The volume that VASP's r²SCAN+rVV10 gave after the learned potential's quench.", "known_error": "It was 4% from the measured density (root mean square) in 45 oxide glasses and dense films.", "g_per_cm3": 3.91}, "thermal_conductivity": {"method": "Calculated by the harmonic theory of Allen and Feldman, in r²SCAN+rVV10 without spin, by our plane-wave PAW DFT code. That relaxed the cell's atoms again at its volume, to 0.003 eV/Å, and found its force constants by perturbation theory, at 500 eV and Γ. They were interpolated to 4×4×4 wavevectors, with the long-ranged forces of the Born charges. A mode's diffusivity sums its couplings to the others by the heat flux, and we gave that sum's delta function a Gaussian's standard deviation of 1.4 meV, which is four spacings of the lower half of the modes. The modes have Bose–Einstein statistics, and the structure is frozen at every temperature. Anharmonicity, the long free paths of sound waves, any electrons' heat and a film's interfaces are left out.", "known_error": "It usually reads low, and it failed its check on films. For about 55 bulk oxide glasses at room temperature, it gave a median 0.8 of the measured value, and 0.65 to 1.1 for eight in ten. About a quarter of those were measured as diffusivities, which we multiplied by our own heat capacities. For 19 oxide and nitride films the median was 0.8 too, but that range was 0.5 to 1.6, and it predicted the changes between one laboratory's films no better than assuming none. In–Zn and In–Ga–Zn oxides read 0.45 to 0.75, and no oxide of Hf or Zr could be checked. Other temperatures are nearly unchecked, and the cold values can be much lower still, as Si₃N₄'s was at 100 K.", "at_300_k_w_per_m_k": 1.05, "along_x_y_and_z_at_300_k_w_per_m_k": [1.03, 1.09, 1.04], "by_temperature_w_per_m_k": {"100 K": 0.472, "150 K": 0.693, "200 K": 0.853, "250 K": 0.969, "300 K": 1.05, "400 K": 1.16, "500 K": 1.22, "600 K": 1.26}}, "dielectric_response": {"method": "Perturbation theory in r²SCAN+rVV10 by our DFT code, on a shifted 2×2×2 mesh, with the ions' part from the harmonic modes at Γ. One soft mode can dominate that part in a cell.", "known_error": "These weren't themselves checked against measurements. In 356 oxide cells both constants were a median 2% above those of a method in VASP, whose static constant erred by about 25% against measured oxides. That one was 1.6 to 1.8 times too high for five of nine films with much La or Zr, and only 0.4 to 0.6 of the four highest measured constants, those of Nb₂O₅, SrTa₂O₆, LaLuO₃ and a bismuth borate.", "electronic_dielectric_constant": 3.01, "static_dielectric_constant": 9.2, "mean_born_charges_e": {"Al": 2.89, "Ge": 3.45, "O": -1.83}}, "run_times": ["r²SCAN+rVV10 relaxation, perturbation theory with a field and Allen–Feldman sums in our DFT code (100 atoms): 421 s on 16 vCPUs (AMD EPYC)."]}